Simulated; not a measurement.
{"fragment": "CH4", "formula": "CH4", "covered_by": "CH3*, 6 in the cell, or 5.2 a nm²", "face": "NiSi(111)", "about": "Part of a network of reactions for the thermal atomic layer deposition of NiSi on itself. The slab was cut from the crystal at rev-vdW-DF2's lattice (a = 5.156, b = 3.364, c = 5.600 Å), and is 8.2 Å thick, with its lowest 57% of atoms held and Ni and Si outermost. In rev-vdW-DF2 it had the lowest surface energy, by only 1 to 3%, of 39 endings of 9 low-index faces that aren't polar, each in its smallest cell, at chemical potentials midway between those of the film's equilibria with its two neighbouring solids. In rev-vdW-DF2's tests of this slab with Cl, CO and an adatom, a finer k-mesh than the energies' moved an energy of adsorption by up to 0.01 eV (0.8%), a wider cell (where the site was the same) by 0.009 eV (0.7%), and more held layers by 0.03 eV (2.3%), where the percentages are of those energies' mean size.", "method": "Plane-wave PAW DFT in our DFT code. rev-vdW-DF2 made the structures and vibrations, from starts that learned potentials proposed, and r²SCAN+rVV10, optB88-vdW and RPBE are single points on those structures. optB88-vdW is close kin to rev-vdW-DF2, so their agreement shows little. RPBE has no dispersion, so it binds large fragments too weakly, to the slab and to each other. A star marks what is adsorbed. Energies are electronic, with no zero-point energy unless they say so. PET-MAD ran with D3 dispersion. The slab is Ni42Si48, with its lowest 51 atoms held, in a cell of 1.16 nm² by 25 Å, with a dipole correction. Its k-mesh is 2×2 shifted for structures and 3×3 shifted for energies, which are extrapolated from a Gaussian smearing of 0.2 eV. Each energy had a search for lower electronic states. rev-vdW-DF2's also tested for a magnet, and the other methods have spin only where it found one. In a bond or a structure the slab's atoms are marked (s) and the layer's (l), and z is from the slab's highest atom under the layer alone. Atoms count as bonded within 1.22 times the sum of their covalent radii plus 0.1 Å, and hollows of different stacking aren't told apart. Wavenumbers are with the slab held still, so by the reduced mass the stretch of a bond to one of its atoms is too low, by up to about half where that atom is much the lighter. The layer is held still too, so the stretch of a heavy atom's bond to one of its light atoms can be several times too low. The layer's copies are spectators, and whatever the equation names is added to them. Every structure has that same count, which stay whole on the slab but are arranged anew, and its energy is taken against the layer alone, as its own search arranged it, which needn't be the lowest way. What is added can squeeze the spectators into the rest of a small cell, which can cost more than on a wide face at this coverage. Only a metal atom that is added, bare or in a complex, may bond to spectators, and not if one of its ligands is their like. Any other bond to one counts as another species, and so as another step. Whether such a layer would form, or last at a process's temperature, isn't tested here.", "the_layer_alone_in_rev-vdW-DF2": {"copies_by_their_bonds": {"C to 1 Si": 6}}, "known_errors": ["Against 9 binding energies of H, O and small molecules on Ru, Rh and Ir, derived from measurements, the mean absolute error was 0.33 eV (29% of the mean size) in rev-vdW-DF2, 0.49 (43%) in r²SCAN+rVV10, 0.33 (29%) in optB88-vdW and 0.29 (25%) in RPBE. In rev-vdW-DF2, all of them were too strong. RPBE's error is mostly that of NH₃ and two alkanes, which it binds too weakly or not at all. In rev-vdW-DF2, 7 differences between them of over 0.2 eV (0.61 on average) were 25% off, and 100% had the right sign. So rev-vdW-DF2 missed our pass mark (0.2 eV and 25%, with differences under 50% off and 85% right in sign). Trends between faces are barely tested. No measured case had a halogen, a precursor or a large ligand, or was on Mo or a compound.", "That check is of clean faces. Among spectators only two values were checked, water's binding among O on Ru and CO's barrier to burning among O on Rh (with 0.44 of a layer, against the measured 0.5), and the mean absolute error was 0.18 eV (20% of the mean size) in rev-vdW-DF2, 0.33 (37%) in r²SCAN+rVV10, 0.18 (21%) in optB88-vdW and 0.27 (30%) in RPBE. These are too few for a pass.", "A lower arrangement may exist. A fragment that is no step's reactant has seldom had such a start.", "Of 161 random states and tops on covered faces, a search twice as long from another seed found one lower by over 0.1 eV for 29 (18%), by 1.12 eV at most, and only a higher one for 25. It found one for 1 of the 2 that had none.", "In 14 random cases with no spin in the narrower cells, VASP's r²SCAN+rVV10 gave the saddles' heights over their two ends within 0.008 eV of this program's on average (1.0% of their mean size), and 0.04 eV at worst."], "search": "The learned potential PET-MAD relaxed 62 starts, and then 32 changes to the lowest. Another learned potential relaxed the lowest again. DFT relaxed 5 of the proposed structures.", "reaction": "CH4(g) → CH4*", "its_energy_eV": {"covered": {"rev-vdW-DF2": -0.17, "r²SCAN+rVV10": -0.17, "optB88-vdW": -0.22, "RPBE": 0.08, "range": "0.30 eV, 188% of their mean size (0.05 eV without RPBE)", "signs": "differ, but only by RPBE's"}, "clean": {"rev-vdW-DF2": -0.16, "r²SCAN+rVV10": -0.16, "optB88-vdW": -0.2, "RPBE": 0.07}}, "rise_from_the_clean_face_eV": {"rev-vdW-DF2": -0.01, "r²SCAN+rVV10": -0.01, "optB88-vdW": -0.03, "RPBE": 0.02, "range": "0.05 eV, of values near zero (0.02 eV without RPBE)", "signs": "too near zero to tell"}, "in_rev-vdW-DF2": {"bonded": "it lies clear of the slab", "bonded_on_the_clean_face": "no bond to the slab", "bonds_to_the_slab_Å": "none, and the nearest contact is 3.27 Å", "own_bonds_Å": {"C1–H2": 1.1, "C1–H3": 1.1, "C1–H4": 1.1, "C1–H5": 1.1}, "bader_charge_e": -0.01, "bader_charges_e": {"C1": -0.01, "H2": 0.0, "H3": -0.0, "H4": -0.0, "H5": -0.0}, "work_function_eV": {"the_layer_alone": 4.12, "with_it": 4.1}, "wavenumbers_cm-1": "37 63 68 80 94 147 1287 1289 1292 1506 1507 2937 3034 3049 3052", "to_the_nearest_spectators_Å": ["H3–H(l) 2.68", "H3–H(l) 2.68", "C1–H(l) 2.92"], "structure_Å": "C1 0.00 0.00 3.73; H2 0.60 -0.81 4.16; H3 -0.20 -0.21 2.67; H4 -0.95 0.08 4.28; H5 0.55 0.95 3.82; H(l) -2.85 -0.47 2.35; H(l) 1.50 -2.17 2.00; H(l) -1.69 1.90 2.31"}, "run_times": ["a search for a fragment's layers with the learned potential PET-MAD (154 atoms): 2,962 s on 16 vCPUs (AMD EPYC).", "anneals by molecular dynamics, and relaxations with a learned potential, and not DFT (114 atoms): 121 s on one shared H100.", "relaxations with a learned potential, and not DFT, 2 runs (114 to 119 atoms): 2 s each on one shared H100.", "rev-vdW-DF2 relaxation of a slab in our DFT code, 9 runs (114 to 119 atoms): 107 to 392 s each on 16 vCPUs (AMD EPYC, Intel Xeon).", "rev-vdW-DF2 single point on a slab in our DFT code, with a search for lower electronic states, 3 runs (114 to 119 atoms): 39 to 866 s each on 16 vCPUs (AMD EPYC, Intel Xeon).", "a search for a fragment's poses with the learned potential PET-MAD (95 atoms): 134 s on 16 vCPUs (AMD EPYC).", "a search for a fragment's poses among spectators with the learned potential PET-MAD (119 atoms): 563 s on 16 vCPUs (AMD EPYC).", "r²SCAN+rVV10 single point on a slab in our DFT code, with a search for lower electronic states, 2 runs (114 to 119 atoms): 222 to 378 s each on 16 vCPUs (AMD EPYC, Intel Xeon).", "optB88-vdW single point on a slab in our DFT code, with a search for lower electronic states, 2 runs (114 to 119 atoms): 71 to 121 s each on 16 vCPUs (AMD EPYC).", "RPBE single point on a slab in our DFT code, with a search for lower electronic states, 2 runs (114 to 119 atoms): 58 to 148 s each on 16 vCPUs (AMD EPYC, Intel Xeon).", "rev-vdW-DF2 force constants of an adsorbate by finite differences in our DFT code (119 atoms): 1,476 s on 16 vCPUs (Intel Xeon)."]}